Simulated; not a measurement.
{"formula": "Ti2ZnN", "space_group": "P6_3/mmc", "property": "shifts of the vibrations at Γ with pressure", "method": {"name": "harmonic modes at Γ, from force constants by perturbation theory in r²SCAN, in cells with 2% less and more volume, with the shape and atoms relaxed", "program": "The DFT code, with our own scripts for the modes and their slopes", "known_error": "In our only test on a metal, Sb, the slope was nearly twice the measured one, while in 14 insulators without moments, half of 62 measured slopes, all under 10 cm⁻¹ per GPa, were met within 0.4."}, "notes": ["A Grüneisen parameter is −d ln ν/d ln V, and a slope is that times the frequency over the bulk modulus, both at zero pressure and 0 K.", "In our tests, two codes' Grüneisen parameters differed by up to 0.15 for lines above 170 cm⁻¹, and mostly by up to 0.4 for those from 90 to 150, and none under 90 was compared. For a line near 90 cm⁻¹ that pressure softens fast, they were −5.9 and −4.4.", "The k-points can move a metal's low modes far: in our tests a denser mesh raised one by half in one metal, and made a large imaginary one real in another."], "caution": "Some of these results are doubtful; see the notes after them.", "values": {"highest_mode_slope_cm-1_per_GPa": 4.4, "highest_mode_gruneisen_parameter": 1.09, "least_gruneisen_parameter_of_modes_from_50_cm-1": 0.6, "modes": [{"frequency_cm-1": 85, "symmetry": "E2u", "allowed_in": "neither Raman nor infrared", "gruneisen_parameter": 1.5, "slope_cm-1_per_GPa": 0.8, "kinetic_energy_and_motion": "Ti 88%"}, {"frequency_cm-1": 100, "symmetry": "E2g", "allowed_in": "Raman", "gruneisen_parameter": 1.8, "slope_cm-1_per_GPa": 1.1, "kinetic_energy_and_motion": "Zn 98%"}, {"frequency_cm-1": 131, "symmetry": "E1u", "allowed_in": "infrared", "gruneisen_parameter": 1.9, "slope_cm-1_per_GPa": 1.7, "kinetic_energy_and_motion": "Zn 63%, Ti 33%"}, {"frequency_cm-1": 147, "symmetry": "B2u", "allowed_in": "neither Raman nor infrared", "gruneisen_parameter": 2.0, "slope_cm-1_per_GPa": 1.9, "kinetic_energy_and_motion": "Ti 87%"}, {"frequency_cm-1": 168, "symmetry": "B1g", "allowed_in": "neither Raman nor infrared", "gruneisen_parameter": 1.9, "slope_cm-1_per_GPa": 2.0, "kinetic_energy_and_motion": "Zn 95%"}, {"frequency_cm-1": 231, "symmetry": "A2u", "allowed_in": "infrared", "gruneisen_parameter": 2.33, "slope_cm-1_per_GPa": 3.5, "kinetic_energy_and_motion": "Zn 63%, Ti 33%"}, {"frequency_cm-1": 239, "symmetry": "E1g", "allowed_in": "Raman", "gruneisen_parameter": 0.82, "slope_cm-1_per_GPa": 1.3, "kinetic_energy_and_motion": "Ti 100%"}, {"frequency_cm-1": 241, "symmetry": "E2g", "allowed_in": "Raman", "gruneisen_parameter": 0.94, "slope_cm-1_per_GPa": 1.5, "kinetic_energy_and_motion": "Ti 98%"}, {"frequency_cm-1": 340, "symmetry": "A1g", "allowed_in": "Raman", "gruneisen_parameter": 0.6, "slope_cm-1_per_GPa": 1.4, "kinetic_energy_and_motion": "Ti 100%"}, {"frequency_cm-1": 358, "symmetry": "B1g", "allowed_in": "neither Raman nor infrared", "gruneisen_parameter": 1.16, "slope_cm-1_per_GPa": 2.7, "kinetic_energy_and_motion": "Ti 95%"}, {"frequency_cm-1": 547, "symmetry": "A2u", "allowed_in": "infrared", "gruneisen_parameter": 0.99, "slope_cm-1_per_GPa": 3.5, "kinetic_energy_and_motion": "N 87%; stretches Ti–N"}, {"frequency_cm-1": 550, "symmetry": "B2u", "allowed_in": "neither Raman nor infrared", "gruneisen_parameter": 0.87, "slope_cm-1_per_GPa": 3.1, "kinetic_energy_and_motion": "N 87%; stretches Ti–N"}, {"frequency_cm-1": 610, "symmetry": "E1u", "allowed_in": "infrared", "gruneisen_parameter": 1.09, "slope_cm-1_per_GPa": 4.4, "kinetic_energy_and_motion": "N 88%; stretches Ti–N"}, {"frequency_cm-1": 613, "symmetry": "E2u", "allowed_in": "neither Raman nor infrared", "gruneisen_parameter": 1.09, "slope_cm-1_per_GPa": 4.4, "kinetic_energy_and_motion": "N 88%; stretches Ti–N"}], "bulk_modulus_GPa": 152, "percent_change_of_axes_for_1_percent_of_volume": {"a": 0.31, "c": 0.38}}, "structure": {"cell": {"a": 3.005, "c": 13.303}, "sites": [["Ti", "4f", "1/3", "2/3", 0.5845], ["Zn", "2c", "1/3", "2/3", 0.25], ["N", "2a", 0, 0, 0]], "relaxed_in": "r²SCAN", "starting_structure": "a calculated one from the Open Quantum Materials Database"}, "ground_state": {"method": "r²SCAN", "program": "dft", "energy_above_hull_meV_per_atom": 39, "magnetic_order": "none"}, "notes_on_the_results": {"notes": ["If it's really a metal, free electrons largely hide the infrared lines.", "A separate calculation of its harmonic spectrum, by frozen waves, found no imaginary mode at its own wavevectors.", "The remaining notes are on the crystal's structure and ground state.", "The crystal lies 39 meV per atom above another structure of this formula, one from the Materials Project in space group Cmcm."]}, "run_times": {"this_property": ["r²SCAN relaxation in a fixed cell, 7 runs (8 atoms, 1,024 k-points, 3 steps): 8 to 12 s each on 16 vCPUs (AMD EPYC), summing to 73 s.", "r²SCAN DFPT Γ-point phonons with their ground state, 3 runs (8 atoms, 1,024 k-points): 3.3 to 3.5 min each on 16 vCPUs (AMD EPYC), summing to 10 min.", "Together these used 3.0 vCPU-hours."]}}